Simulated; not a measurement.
{"formula": "Zr2NbS6", "space_group": "C2/m", "property": "band gap", "method": {"name": "HSE06, without phonons or spin–orbit coupling", "program": "dft", "known_error": "We have no test on such magnets, and in our tests on 44 magnetic insulators of 3d metals HSE06 missed the measured gap by 0.7 eV on average."}, "notes": ["Whether the gap is direct is judged in the zone of the magnetic cell, which is twice as large as the crystal's primitive cell and folds its bands.", "An atomic sphere holds only a third to three quarters of a 4d or 5d ion's spin."], "caution": "Some of these results are doubtful; see the notes after them.", "structure": {"cell": {"a": 13.313, "b": 3.559, "c": 8.521, "beta": 105.58}, "sites": [["Zr", "4i", 0.3342, 0, 0.6708], ["Nb", "2a", 0, 0, 0], ["S", "4i", 0.0232, 0, 0.2985], ["S", "4i", 0.3064, 0, 0.36], ["S", "4i", 0.3652, 0, 0.9804]], "relaxed_in": "r²SCAN+rVV10", "starting_structure": "a calculated one from the Alexandria database"}, "values": {"band_gap_eV": 0.08, "gap_type": "indirect", "least_direct_gap_eV": 0.57, "sizes_of_the_largest_moments_within_atomic_spheres_μB": {"Nb": 0.5}}, "ground_state": {"method": "r²SCAN+rVV10", "program": "dft", "energy_above_hull_meV_per_atom": 53, "band_gap_eV": 0.0, "magnetic_order": "antiferromagnetic", "kind_of_order_is_decided_in_this_method": false}, "notes_on_the_results": {"notes": ["HSE06's state is the lower of two that were found with the d or f orbitals filled differently, by 1 meV per atom.", "HSE06's run for the gap ends with other moments than the ground state's: the moment on one Nb goes from 0.09 to 0.50 μB.", "The remaining notes are on the crystal's structure and ground state.", "The magnetic order is undecided, since the lowest states are too close to rank with confidence. Only some starts reach its moments, and DFT often gives such a metal moments that the real one lacks, so this one's may not be real."]}, "run_times": {"this_property": ["HSE06 single point with band energies, 3 runs (18 atoms, 48 k-points, spin-polarised): from 55 s (bands at 14 k-points) to 67 s (bands at 12 k-points) on 32 vCPUs (AMD EPYC), summing to 3.0 min.", "PBEsol+U single point, 6 runs (18 atoms, 8 k-points, spin-polarised): 9 to 15 s each on 4 vCPUs (AMD EPYC), summing to 69 s.", "PBEsol+U search for the lowest filling of the orbitals (18 atoms, 8 k-points, spin-polarised, light settings): 75 s on 4 vCPUs (AMD EPYC).", "Together these used 1.8 vCPU-hours."]}}